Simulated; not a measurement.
{"formula": "MgZnSeS", "space_group": "P3m1", "property": "Pockels effect", "method": {"name": "r²SCAN perturbation theory for χ⁽²⁾, the Raman tensors, the Born charges and the vibrations at Γ, in a clamped cell at 0 K and at low optical frequency", "program": "The DFT code, with our own scripts for combining those by Veithen, Gonze and Ghosez's formula", "known_error": "In our tests on ten bulk crystals with gaps over 1.5 eV in r²SCAN, a main entry was typically 16% from the measured one and 0.6 to 1.3 times it, but three or four times off against films of AlN and GaN, and other entries were rougher."}, "notes": ["r is in Voigt's notation, with x along a and z along c. Symmetry gives the entries that aren't listed, and all change sign in the inverted crystal.", "Each largest value is over all polarisations of the light and directions of the field. The field's sense, which isn't given, is the one that makes r positive, and its parts' signs follow that.", "A field E changes the refractive index n by −n³rE/2.", "The remaining notes are on the crystal's structure and ground state.", "The gap in r²SCAN is typically 20 to 30% too narrow, by our tests."], "values": {"largest_r_pm_per_V": 1.6, "largest_n3r_pm_per_V": 17.8, "largest_n3r_over_the_permittivity_along_the_field_pm_per_V": 2.29, "of_the_largest_r": {"light_polarised": "at θ = 81° from z and φ = 30° from x", "field": "at θ = 74° from z and φ = 30° from x", "electrons_part_pm_per_V": 1.33, "ions_part_pm_per_V": 0.27, "clamped_permittivity_along_the_field": 7.79, "vibrations_that_give_most": [{"frequency_cm-1": 349, "part_pm_per_V": 0.13, "kinetic_energy": "55% on Mg and 45% on S"}, {"frequency_cm-1": 195, "part_pm_per_V": 0.12, "kinetic_energy": "52% on Zn and 48% on Se"}]}, "r_pm_per_V": {"r22": 1.48, "r33": 0.51, "r13": -0.48, "r51": -0.28}, "electrons_parts_pm_per_V": {"r22": 1.16, "r33": 0.86, "r13": -0.43, "r51": -0.45}, "ions_parts_pm_per_V": {"r22": 0.33, "r33": -0.35, "r13": -0.05, "r51": 0.17}, "refractive_indices_for_light_polarised": {"across c": 2.235, "along c": 2.184}}, "structure": {"cell": {"a": 4.017, "c": 6.525}, "sites": [["Mg", "1a", 0, 0, 0], ["Zn", "1b", "1/3", "2/3", 0.4746], ["Se", "1a", 0, 0, 0.6025], ["S", "1b", "1/3", "2/3", 0.116]], "relaxed_in": "r²SCAN", "starting_structure": "a calculated one, made by putting other elements into a structure from the Materials Project or the Crystallography Open Database and relaxing it with the learned potential PET-OMat"}, "ground_state": {"method": "r²SCAN", "program": "dft", "energy_above_hull_meV_per_atom": 24, "magnetic_order": "none"}, "notes_on_the_results": {"notes": ["The electrons' response keeps r²SCAN's own gap, which is about 2.6 eV on its k-mesh, though a mesh can miss the band edges. The cell is clamped, as above its acoustic resonances, so the part that a piezoelectric strain adds is left out.", "The product n³r is largest for about the same light and field as r.", "The ratio of n³r to the clamped permittivity along the field is largest for about the same light and field as r."]}, "run_times": {"this_property": ["r²SCAN DFPT Raman tensors and χ⁽²⁾ with their ground state (4 atoms, 144 k-points, 847-point k-mesh for the density and further k-points of its own for the field's response): 73 s on 16 vCPUs (AMD EPYC).", "r²SCAN DFPT Γ-point phonons, permittivity and Born charges with their ground state (4 atoms, 196 k-points, further k-points of its own for the field's response): 39 s on 4 vCPUs (AMD EPYC).", "Together these used 22 vCPU-minutes."]}}